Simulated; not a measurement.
{"formula": "Hf2ZrAu6", "space_group": "C2/m", "property": "orbital make-up of the electronic states", "method": {"name": "r²SCAN, with Löwdin's projections of the states", "program": "our DFT code", "known_error": "In our tests on 61 crystals, our DFT code and VASP agreed within 0.05 eV on a centre and 1 point on a share nine times in ten, but another choice of orbitals often changes a share by 10 to 60% of itself, and typically moves a centre by 0.1 eV, or by 0.3 for an early metal's d and 0.7 for a metal's p."}, "notes": ["Our DFT code projects the states on free atoms' orbitals, made orthogonal by Löwdin's method, and our own script averages over energy, so counts and shares are approximate.", "A shell's centre is the mean energy of the middle 80% of its filled states, over all its element's atoms, and its marks are the means around their 10% and 90% points. Its count includes its share of the bonds, so a formally empty shell has one too.", "Energies are from the Fermi level, and states are counted down to −12 eV, or −17 for Hf 5d and Zr 4d. A shell may have gaps between its marks, so its centre is a mean and needn't be a level. Weight in a distant band can pull a mark far out, and the centre too.", "Densities of states are of both spins, and are converged to about 5%, except beside narrow peaks and in dips. Those at the Fermi level are averaged over about 0.1 eV, so beside a steep edge they take in its tail.", "The rest of the states lies in shells that aren't named, such as most elements' outer s, or in no orbital, as between the atoms. Most metals' empty p shells aren't projected on, so their neighbours' counts and shares take in part of that weight.", "These states are calculated without spin–orbit coupling, which would split Au 5d and Hf 5d."], "values": {"filled_shells": {"Hf 5d": {"electrons_per_atom": 3.1, "centre_eV": -3.06, "lower_mark_eV": -6.8, "upper_mark_eV": -0.4}, "Zr 4d": {"electrons_per_atom": 3.1, "centre_eV": -3.11, "lower_mark_eV": -6.8, "upper_mark_eV": -0.3}, "Au 5d": {"electrons_per_atom": 9.5, "centre_eV": -5.35, "lower_mark_eV": -6.8, "upper_mark_eV": -3.8}}, "states_at_the_fermi_level_per_eV_per_atom": 0.52, "mean_states_per_eV_per_atom_in_ranges_from_the_fermi_level": {"−1.5 to 0 eV": 0.42, "−0.3 to 0 eV": 0.5, "0 to 0.3 eV": 0.52, "0 to 1.5 eV": 0.61}, "shares_at_the_fermi_level_percent": {"Hf 5d": 35, "Zr 4d": 29, "Au 5d": 12, "the rest": 25}, "states_at_the_fermi_level_per_eV_per_atom_of_its_element": {"Hf 5d": 0.81, "Zr 4d": 1.36, "Au 5d": 0.091}}, "structure": {"cell": {"a": 4.982, "b": 15.663, "c": 4.982, "beta": 119.81}, "sites": [["Hf", "4g", 0, 0.166, 0], ["Zr", "2c", 0, 0, 0.5], ["Au", "4i", 0.3323, 0, 0.1668], ["Au", "8j", 0.168, 0.3338, 0.3341]], "relaxed_in": "r²SCAN", "starting_structure": "a calculated one from the Alexandria database"}, "ground_state": {"method": "r²SCAN", "program": "our DFT code", "energy_above_hull_meV_per_atom": 54, "magnetic_order": "none"}, "notes_on_the_results": {"notes": ["Within 1.5 eV of the Fermi level the density of states, per eV and atom and averaged over about 0.1 eV, is highest (0.97) at the upper end of that range. Within 1.5 eV of the Fermi level it is lowest (0.23) at −1.45 eV."]}, "run_times": {"this_property": ["Our DFT code, r²SCAN single point with density of states (9 atoms, 648 k-points, 3,840-point k-mesh for the density of states): 1.7 min on 16 vCPUs (AMD EPYC)."]}}